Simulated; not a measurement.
{"formula": "Ca3AlAs3", "space_group": "Pnma", "property": "Raman spectrum", "method": {"name": "harmonic modes at Γ, from force constants, Born charges and Raman tensors by perturbation theory in r²SCAN, with Placzek's formula for a powder's areas at 532 nm and 300 K, off resonance", "program": "The DFT code, with our own scripts for the modes, their symmetries and their areas", "known_error": "In our tests on 40 insulators, half of 110 measured Raman lines were met within 1.4%, and nine in ten within 7%; the line of largest area was the one that is measured strongest in 8 of 10 crystals (whose spectra we took from memory), and no efficiency was set against a measured one."}, "notes": ["Strongest means of largest area. Widths aren't calculated, and a narrow line may stand taller.", "Only a few kinds of bond are examined in naming a mode's motion, so it may also stretch others."], "caution": "Some of these results are doubtful; see the notes after them.", "values": {"lines_allowed_by_symmetry": 42, "strongest_line_cm-1": 352, "strongest_line_percent_of_area": 23, "strongest_line_efficiency_1e-9_per_cm_per_sr": 940, "total_efficiency_1e-9_per_cm_per_sr": 4100, "lines": [{"frequency_cm-1": 53, "symmetry": "Ag", "area_percent_of_strongest": 11, "kinetic_energy_and_motion": "As 64%, Ca 29%"}, {"frequency_cm-1": 60, "symmetry": "B1g", "area_percent_of_strongest": "<1", "kinetic_energy_and_motion": "As 65%, Ca 27%"}, {"frequency_cm-1": 67, "symmetry": "B3g", "area_percent_of_strongest": 5, "kinetic_energy_and_motion": "As 61%, Ca 31%"}, {"frequency_cm-1": 77, "symmetry": "B2g", "area_percent_of_strongest": 6, "kinetic_energy_and_motion": "As 69%, Ca 30%"}, {"frequency_cm-1": 82, "symmetry": "Ag", "area_percent_of_strongest": 7, "kinetic_energy_and_motion": "As 60%, Ca 38%"}, {"frequency_cm-1": 92, "symmetry": "Ag", "area_percent_of_strongest": 4, "kinetic_energy_and_motion": "As 85%"}, {"frequency_cm-1": 94, "symmetry": "B2g", "area_percent_of_strongest": 5, "kinetic_energy_and_motion": "As 73%, Ca 18%"}, {"frequency_cm-1": 100, "symmetry": "B3g", "area_percent_of_strongest": 14, "kinetic_energy_and_motion": "As 59%, Ca 41%"}, {"frequency_cm-1": 110, "symmetry": "B1g", "area_percent_of_strongest": 13, "kinetic_energy_and_motion": "As 56%, Ca 44%"}, {"frequency_cm-1": 112, "symmetry": "B2g", "area_percent_of_strongest": 5, "kinetic_energy_and_motion": "As 82%"}, {"frequency_cm-1": 117, "symmetry": "B1g", "area_percent_of_strongest": 24, "kinetic_energy_and_motion": "As 80%"}, {"frequency_cm-1": 117, "symmetry": "B3g", "area_percent_of_strongest": 5, "kinetic_energy_and_motion": "As 80%"}, {"frequency_cm-1": 126, "symmetry": "B2g", "area_percent_of_strongest": 8, "kinetic_energy_and_motion": "As 72%, Ca 27%"}, {"frequency_cm-1": 126, "symmetry": "Ag", "area_percent_of_strongest": 5, "kinetic_energy_and_motion": "Ca 53%, As 41%"}, {"frequency_cm-1": 134, "symmetry": "B2g", "area_percent_of_strongest": 9, "kinetic_energy_and_motion": "As 77%, Ca 18%"}, {"frequency_cm-1": 142, "symmetry": "Ag", "area_percent_of_strongest": 10, "kinetic_energy_and_motion": "Ca 51%, As 48%"}, {"frequency_cm-1": 143, "symmetry": "Ag", "area_percent_of_strongest": 17, "kinetic_energy_and_motion": "As 71%, Ca 24%"}, {"frequency_cm-1": 148, "symmetry": "B2g", "area_percent_of_strongest": 2, "kinetic_energy_and_motion": "Ca 87%"}, {"frequency_cm-1": 153, "symmetry": "Ag", "area_percent_of_strongest": 4, "kinetic_energy_and_motion": "Ca 74%, As 24%"}, {"frequency_cm-1": 153, "symmetry": "B2g", "area_percent_of_strongest": "<1", "kinetic_energy_and_motion": "Ca 71%, As 28%"}, {"frequency_cm-1": 160, "symmetry": "B1g", "area_percent_of_strongest": "<1", "kinetic_energy_and_motion": "Ca 90%"}, {"frequency_cm-1": 161, "symmetry": "B3g", "area_percent_of_strongest": "<1", "kinetic_energy_and_motion": "Ca 89%"}, {"frequency_cm-1": 174, "symmetry": "B1g", "area_percent_of_strongest": "<1", "kinetic_energy_and_motion": "Ca 56%, As 44%"}, {"frequency_cm-1": 179, "symmetry": "B2g", "area_percent_of_strongest": "<1", "kinetic_energy_and_motion": "Ca 51%, As 41%"}, {"frequency_cm-1": 182, "symmetry": "B2g", "area_percent_of_strongest": 20, "kinetic_energy_and_motion": "Ca 60%, As 36%"}, {"frequency_cm-1": 183, "symmetry": "B3g", "area_percent_of_strongest": 8, "kinetic_energy_and_motion": "Ca 57%, As 43%"}, {"frequency_cm-1": 183, "symmetry": "Ag", "area_percent_of_strongest": 88, "kinetic_energy_and_motion": "As 58%, Ca 41%"}, {"frequency_cm-1": 191, "symmetry": "Ag", "area_percent_of_strongest": 10, "kinetic_energy_and_motion": "Ca 60%, As 36%"}, {"frequency_cm-1": 194, "symmetry": "B2g", "area_percent_of_strongest": 1, "kinetic_energy_and_motion": "Ca 73%, As 22%"}, {"frequency_cm-1": 195, "symmetry": "Ag", "area_percent_of_strongest": "<1", "kinetic_energy_and_motion": "Ca 53%, As 45%"}, {"frequency_cm-1": 204, "symmetry": "B3g", "area_percent_of_strongest": 3, "kinetic_energy_and_motion": "Ca 64%, As 33%"}, {"frequency_cm-1": 210, "symmetry": "Ag", "area_percent_of_strongest": 5, "kinetic_energy_and_motion": "Ca 68%, As 31%"}, {"frequency_cm-1": 211, "symmetry": "B1g", "area_percent_of_strongest": 1, "kinetic_energy_and_motion": "Ca 66%, As 33%"}, {"frequency_cm-1": 224, "symmetry": "Ag", "area_percent_of_strongest": 10, "kinetic_energy_and_motion": "Ca 76%"}, {"frequency_cm-1": 233, "symmetry": "B2g", "area_percent_of_strongest": "<1", "kinetic_energy_and_motion": "Ca 67%, As 30%"}, {"frequency_cm-1": 236, "symmetry": "B2g", "area_percent_of_strongest": 1, "kinetic_energy_and_motion": "Ca 72%, As 24%"}, {"frequency_cm-1": 286, "symmetry": "B1g", "area_percent_of_strongest": 2, "kinetic_energy_and_motion": "Al 83%; stretches Al–As"}, {"frequency_cm-1": 286, "symmetry": "B3g", "area_percent_of_strongest": "<1", "kinetic_energy_and_motion": "Al 82%; stretches Al–As"}, {"frequency_cm-1": 292, "symmetry": "Ag", "area_percent_of_strongest": 29, "kinetic_energy_and_motion": "Al 67%, Ca 18%, As 15%; stretches Al–As"}, {"frequency_cm-1": 320, "symmetry": "B2g", "area_percent_of_strongest": 4, "kinetic_energy_and_motion": "Al 62%, As 24%; stretches Al–As"}, {"frequency_cm-1": 349, "symmetry": "B2g", "area_percent_of_strongest": 2, "kinetic_energy_and_motion": "Al 83%; stretches Al–As"}, {"frequency_cm-1": 352, "symmetry": "Ag", "area_percent_of_strongest": 100, "kinetic_energy_and_motion": "Al 80%; stretches Al–As"}], "optical_modes_by_where_symmetry_allows_them": {"Raman": "14Ag + 7B1g + 14B2g + 7B3g", "infrared": "13B1u + 6B2u + 13B3u", "neither Raman nor infrared": "7Au"}, "mean_electronic_permittivity": 8.44}, "structure": {"cell": {"a": 12.234, "b": 4.194, "c": 13.418}, "sites": [["Ca", "4c", 0.0678, 0.25, 0.1061], ["Ca", "4c", 0.2725, 0.25, 0.2876], ["Ca", "4c", 0.3526, 0.25, 1.0001], ["Al", "4c", 0.0597, 0.25, 0.7026], ["As", "4c", 0.0416, 0.25, 0.351], ["As", "4c", 0.1022, 0.25, 0.8847], ["As", "4c", 0.2452, 0.25, 0.6251]], "relaxed_in": "r²SCAN", "starting_structure": "a calculated one from the Materials Project"}, "ground_state": {"method": "r²SCAN", "program": "dft", "energy_above_hull_meV_per_atom": 0, "magnetic_order": "none"}, "notes_on_the_results": {"notes": ["The line at 183 cm⁻¹ is 88% as strong as the strongest, so a small error could make them change places.", "In the vibration at 352 cm⁻¹, with the largest move of an atom taken as 0.1 Å, the first-order changes of length include −0.06 to +0.09 Å for Al–As (2.50 to 2.54 Å long, and changing most at 2.50) and −0.01 to +0.02 Å for Ca–As (2.91 to 3.43 Å long, and changing most at 2.91).", "For the three strongest lines, the sites with at least 15% of the kinetic energy are: Al (80%) in the Ag line at 352 cm⁻¹; As2 (23%), As3 (19%) and As1 (16%) in the Ag line at 183 cm⁻¹; Al (67%) in the Ag line at 292 cm⁻¹. An element's sites are numbered in the structure's order.", "With a least direct gap of only 1.08 eV in r²SCAN, the Raman strengths are rough, and in our test a gap of 1.2 eV gave ZnO the wrong strongest line. They grow fast as a gap narrows, so any error in the gap shows in them, and a laser of 2.33 eV that is near the real gap, or above it, gives other strengths, by resonance.", "A separate calculation of its harmonic spectrum, by frozen waves, found no imaginary mode at its own wavevectors.", "The remaining notes are on the crystal's structure and ground state.", "Learned potentials relaxed some other structures of this formula and put them higher, and DFT didn't calculate them, so one may still be lower.", "At its size, the gap in r²SCAN is typically 20 to 40% too narrow, by our tests, and can be under half the real one."]}, "run_times": {"this_property": ["r²SCAN DFPT Γ-point phonons, permittivity and Born charges with their ground state (28 atoms, 40 k-points, 176-point k-mesh for the density and further k-points of its own for the field's response): 11 min on 16 vCPUs (AMD EPYC).", "r²SCAN DFPT Raman tensors and χ⁽²⁾ with their ground state (28 atoms, 24 k-points, 260-point k-mesh for the density and further k-points of its own for the field's response): 52 min on 16 vCPUs (Intel Xeon).", "Together these used 17 vCPU-hours."]}}